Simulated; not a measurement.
{"formula": "TlTmTe2", "space_group": "R-3m", "property": "surface energy and band edges", "of": {"face": "(0 1 -1 2)", "termination": "Te, with TlTm at 1.71 Å beneath it as cut"}, "method": {"name": "r²SCAN+rVV10 on a slab, with HSE06 for the band edges that are marked so", "program": "our DFT code", "known_error": "In our tests on ten faces, ionisation energies were on average 0.4 eV off in HSE06 and 0.8 in r²SCAN, and up to 1.1 and 1.7 too low (MgO), and seven faces' affinities 0.3 and 0.4 eV off on average, and up to 0.9 and 1.2; the surface energy is untested."}, "notes": ["The cut parts a slightly buckled plane of atoms, and a face that ends in the whole plane can have very different values.", "The cut breaks 10.8 Tl–Te (3.43 Å) and 5.4 Tm–Te (3.04 Å) bonds per nm², for the two new faces together.", "The band edges leave out the 4f levels of Tm, which may really lie in the gap and set the ionisation energy or the affinity.", "The slab is bare and stoichiometric. A learned potential (PET-OMat) chose its cut and starting positions, from which r²SCAN+rVV10 relaxed it, with its middle held. A reconstruction may have been missed.", "The remaining notes are on the crystal's structure and ground state.", "Tm is calculated as trivalent, with its 4f electrons held in the core, so their moment and levels are left out. Its PAW file is pslibrary's, regenerated with an added f projector that was set by agreement with VASP.", "Tm's empty 4f level may really lie below the conduction band, and narrow the gap.", "Without spin–orbit coupling, a narrow gap in r²SCAN+rVV10 of a compound of Sb, Te, Hg or Tl can be too wide as well as too narrow.", "With spin–orbit coupling a gap in r²SCAN+rVV10 is usually too narrow, so it needn't be nearer the real one than the gap without.", "The ground state's values with spin–orbit coupling are our DFT code's without it, plus the changes that VASP finds in r²SCAN, since our DFT code can't add it with our PAW files that hold 4f electrons in the core."], "caution": "The crystal's structure or ground state is in some doubt; see the notes after the results.", "values": {"surface_energy_J_per_m2": 0.61, "ionisation_energy_eV": 4.81, "electron_affinity_eV": 4.05, "ionisation_energy_hse06_eV": 4.85, "electron_affinity_hse06_eV": 3.89, "gap_at_face_eV": 0.76, "tensile_surface_stress_averaged_over_directions_N_per_m": 0.3, "outer_atoms_move_out_from_slab_middle_A": {"Te": 0.01}}, "structure": {"cell": {"a": 4.355, "c": 24.28}, "sites": [["Tl", "3a", 0, 0, 0], ["Tm", "3b", 0, 0, 0.5], ["Te", "6c", 0, 0, 0.2373]], "relaxed_in": "r²SCAN+rVV10", "starting_structure": "a calculated one from the Materials Project", "slab": {"atoms": 24, "thickness_A": 21.6, "surface_cell": {"a": 4.36, "b": 8.47, "gamma": 90.0}}}, "ground_state": {"method": "r²SCAN+rVV10", "program": "our DFT code", "energy_above_hull_meV_per_atom": 0, "magnetic_order_without_4f_moments": "none"}, "notes_on_the_results": {"notes": ["The values leave out spin–orbit coupling, which takes the crystal's gap from 0.76 to 0.62 eV, and can move both band edges.", "The remaining notes are on the crystal's structure and ground state.", "The ground state's band edges weren't searched for again with spin–orbit coupling, so its gap with that may be too wide."]}, "run_times": {"this_property": ["The learned potential PET-OMat, first guess at the structure, which DFT may not use (4 atoms): 8 s on 4 vCPUs (AMD EPYC).", "The learned potential PET-OMat, screening and relaxations of candidate slabs, 3 runs (at most 128 atoms): from 22 s (1 face) to 1.7 min (13 faces) on 16 vCPUs, summing to 2.7 min.", "Our DFT code, r²SCAN+rVV10 relaxation in a fixed cell, 6 runs (18 k-points, cell with vacuum): from 21 s (16 atoms, 5 steps) to 37 s (28 atoms, 5 steps) on 16 vCPUs (AMD EPYC), summing to 2.6 min.", "Our DFT code, r²SCAN+rVV10 single point, 6 runs (cell with vacuum): from 12 s to 27 s (both of those: 24 atoms, 28 k-points) on 16 vCPUs (AMD EPYC), summing to 1.7 min.", "Our DFT code, r²SCAN+rVV10 single point, 6 runs: from 14 s (4 atoms, 231 k-points) to 31 s (20 atoms, 8 k-points, cell with vacuum) on 4 vCPUs (AMD EPYC), summing to 2.1 min.", "Our DFT code, r²SCAN+rVV10 single point with band energies, 3 runs (cell with vacuum): from 33 s to 43 s (both of those: 24 atoms, 28 k-points, bands at 26 k-points) on 16 vCPUs (AMD EPYC), summing to 1.9 min.", "Our DFT code, r²SCAN+rVV10 single point with band energies, 2 runs (4 atoms, bands at 1 k-point): 6 s (108 k-points) and 8 s (196 k-points) on 4 vCPUs (AMD EPYC).", "Our DFT code, HSE06 single point with band energies (4 atoms, 108 k-points, bands at 3 k-points): 39 s on 16 vCPUs (AMD EPYC).", "Our DFT code, HSE06 single point, 3 runs (cell with vacuum): from 6.8 min (16 atoms, 8 k-points) to 15 min (20 atoms, 8 k-points) on 16 vCPUs (AMD EPYC), summing to 31 min.", "Together these used 11 vCPU-hours.", "These runs were for 3 cuts of its faces together."]}}